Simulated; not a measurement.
{"material": "HfO2 with Mg on 3.12% of the cation sites and Ta on 6.25% of the cation sites, stress-free", "series": ["Fluorite oxides with 1 Mg on cation sites and 2 Ta on cation sites, in a cell of 32 formula units, stress-free: the host changes", "HfO2 with 1 X on cation sites and 2 Ta on cation sites, in a cell of 32 formula units, stress-free: the element X changes", "HfO2 with n Mg on cation sites and 2n Ta on cation sites, in a cell of 32 formula units, stress-free: the number n changes"], "method": "Plane-wave PAW DFT in our DFT code, with static nuclei, in a neutral periodic cell of 32 formula units, Hf29Ta2MgO64. Structures were searched with the learned potential PET-MAD, which also proposed the steps, and relaxed on r²SCAN+rVV10's forces at the k-point (¼, ¼, ¼). Values in r²SCAN, PBEsol and LDA are each relaxed again in that functional, on its own lattice, and HSE06's are single points on the r²SCAN+rVV10 structures. Energies, gaps and charges are taken on four k-points that include Γ, after a search for lower electronic states, which also tries spin in the main method, and in the others if the gap is narrow. A gap is between the last filled and the first empty level there, a defect's included. The smooth cutoff is centred at 570 eV, or 510 eV in HSE06. The cell's edges are free and its angles held, but for the monoclinic phase's own. The polar phase's long axis is a, its polar and spacer layers alternate along b, and its polar axis is c. Space groups are those of the pure oxides. Each phase was tested for a plateau by relaxing its atoms further, towards 0.001 eV/Å, and then its cell if they moved, and any fall of over 0.5 meV per formula unit was kept. The cations are in one fixed quasi-random arrangement. Coordinations are Hoppe's effective ones, with their weighted bond lengths. The search for the tetragonal phase leans against forms in which Hf and Zr lose their eighth bond, and of two searches for a sevenfold phase, one that keeps it whole is preferred to one that half collapses. Two cells' levels are lined up by the mean electrostatic potential at their O atoms. There is no vibrational, surface or interface energy.", "known_errors": ["The checks against measurements give mean differences, for r²SCAN+rVV10 unless another method is named. Our marks were set beforehand. A value's is in brackets, and changes between compositions or stresses have to be within 50% of their size, with 80% going the right way.", "The polar phase's lattice constants, against measured ones of HfO2 with Ce, Y or Zr and of ZrO2: 0.6% off on 16 values (mark 1%). This met our marks.", "The HSE06 gap, against a film of Hf0.5Zr0.5O2: 6% too high on 1 value (mark 10%). This met our marks.", "The tetragonal phase's energy over the monoclinic's at 0 K, against the heats of that change in hot HfO2 and ZrO2: 28% too high on 2 values (mark 30%); the change is 98% off. This missed our marks.", "Whether the dopants with which one lab found a high remanent polarisation (Y, La, Sr, Ba, Nd, Sm and Er) favour polar over monoclinic HfO2, at 6.25%, more than those with a low one (Al, Ga, In, Mg, Co and Ni): 42 of 42 pairs go the right way. This met our marks. The order within either group wasn't tested.", "Which way HfO2's phases move with more Y, Sr, Ba, Mg or Ce, against experiment: 5 of 6 go the right way. This met our marks. The wrong one is Mg's.", "Other dopants weren't checked, nor the effects of vacancies or strain.", "VASP's r²SCAN+rVV10 differs by 6% on 23 energies (of 36 meV per formula unit on average).", "In undoped crystals, on 33 energies (of 47 meV per formula unit on average), the differences from the RPA are 6% for r²SCAN+rVV10, 33% for r²SCAN, 13% for PBEsol, 35% for LDA and 50% for HSE06.", "A doped cell's stress-free phases are searched twice, the second time harder. So a lower form may remain.", "Another quasi-random arrangement of the dopants changed 84 energies between phases by 24% on average, and 28 meV per formula unit at most."], "doubts": ["Some of these results are doubtful; see the notes after them."], "energy_over_the_polar_phase_meV_per_formula_unit": {"monoclinic (P2₁/c)": {"r²SCAN+rVV10": -43.3, "r²SCAN": -60.3, "PBEsol": -59.3, "LDA": -48.4, "HSE06": -68.1, "methods_agree_on_the_sign": "yes"}, "antipolar orthorhombic (Pbca)": {"r²SCAN+rVV10": -18.8, "r²SCAN": -14.8, "PBEsol": -16.0, "LDA": -18.0, "HSE06": -12.3, "methods_agree_on_the_sign": "yes"}, "tetragonal (P4₂/nmc)": {"r²SCAN+rVV10": 70.5, "PBEsol": 65.5, "LDA": 63.1, "HSE06": 64.4, "methods_agree_on_the_sign": "yes among these, but there is no value in r²SCAN"}, "non-polar orthorhombic (Pbcn)": {"r²SCAN+rVV10": 51.8, "r²SCAN": 7.2, "PBEsol": 50.2, "LDA": 109.7, "HSE06": -16.2, "methods_agree_on_the_sign": "no"}}, "lowest_of_these": {"r²SCAN+rVV10": "monoclinic", "r²SCAN": "monoclinic", "PBEsol": "monoclinic", "LDA": "monoclinic", "HSE06": "monoclinic"}, "r²SCAN+rVV10_over_the_polar_phase_in_two_other_quasi_random_arrangements_searched_once_meV_per_formula_unit": [{"monoclinic": -44.2, "antipolar": -18.0, "tetragonal": 62.8, "Pbcn": 47.0}, {"monoclinic": -45.3, "antipolar": -17.4, "tetragonal": 66.1, "Pbcn": 46.6}], "changes": {"from": "HfO2, stress-free", "the monoclinic (P2₁/c) phase's energy over the polar phase's, in meV per formula unit": {"r²SCAN+rVV10": 0.9, "r²SCAN": 1.4, "PBEsol": 1.5, "LDA": 1.2, "HSE06": 1.2, "methods_agree_on_the_sign": "too close to tell"}, "the antipolar orthorhombic (Pbca) phase's energy over the polar phase's, in meV per formula unit": {"r²SCAN+rVV10": 1.0, "r²SCAN": 1.2, "PBEsol": 0.7, "LDA": 0.6, "HSE06": 1.1, "methods_agree_on_the_sign": "too close to tell"}, "the tetragonal (P4₂/nmc) phase's energy over the polar phase's, in meV per formula unit": {"r²SCAN+rVV10": -10.8, "PBEsol": -9.8, "LDA": -5.2, "HSE06": -12.8, "methods_agree_on_the_sign": "yes among these, but there is no value in r²SCAN"}, "the non-polar orthorhombic (Pbcn) phase's energy over the polar phase's, in meV per formula unit": {"r²SCAN+rVV10": -14.1, "r²SCAN": -13.2, "PBEsol": -12.4, "LDA": -13.3, "HSE06": -12.1, "methods_agree_on_the_sign": "yes"}, "the polar phase's gap, in eV": {"r²SCAN+rVV10": -0.8, "r²SCAN": -0.78, "PBEsol": -0.69, "LDA": -0.7, "HSE06": -0.81, "methods_agree_on_the_sign": "yes"}, "the polar phase's last filled and first empty levels, in eV": {"HSE06": [0.11, -0.71]}}, "phases": {"polar orthorhombic (Pca2₁)": {"search": "PET-MAD relaxed 51 starts, of which 51 kept this phase, and r²SCAN+rVV10 refined 2.", "r²SCAN+rVV10": {"a_b_c_A": [5.224, 5.004, 5.035], "volume_per_cation_site_A3": 32.9, "by_element": {"Ta": {"coordination": 6.7, "bond_A": 2.046, "bader_charge_e": 3.04}, "Hf": {"coordination": 6.7, "bond_A": 2.129, "bader_charge_e": 2.73}, "Mg": {"coordination": 6.3, "bond_A": 2.157, "bader_charge_e": 1.78}, "O": {"coordination": 3.4, "bond_A": 2.122, "bader_charge_e": -1.36}}, "mean_anion_shifts_from_fluorite_A": {"tetragonal_along_a": 0.352, "polar_along_c": 0.283, "antipolar_along_c": 0.288}, "rms_shift_from_the_pure_phase_A": 0.06}, "r²SCAN": {"a_b_c_A": [5.241, 5.016, 5.051]}, "PBEsol": {"a_b_c_A": [5.221, 5.004, 5.034]}, "LDA": {"a_b_c_A": [5.174, 4.964, 4.989]}, "gap_eV": {"r²SCAN+rVV10": 4.18, "r²SCAN": 4.2, "PBEsol": 3.69, "LDA": 3.67, "HSE06": 5.33}}, "monoclinic (P2₁/c)": {"search": "PET-MAD relaxed 51 starts, of which 51 kept this phase, and r²SCAN+rVV10 refined 2.", "r²SCAN+rVV10": {"a_b_c_A": [5.253, 5.077, 5.17], "angles_deg": [90.0, 90.0, 99.2], "volume_per_cation_site_A3": 34.02, "by_element": {"Ta": {"coordination": 6.7, "bond_A": 2.045, "bader_charge_e": 3.04}, "Hf": {"coordination": 6.7, "bond_A": 2.123, "bader_charge_e": 2.72}, "Mg": {"coordination": 6.3, "bond_A": 2.152, "bader_charge_e": 1.78}, "O": {"coordination": 3.4, "bond_A": 2.119, "bader_charge_e": -1.36}}}, "r²SCAN": {"a_b_c_A": [5.288, 5.101, 5.168], "angles_deg": [90.0, 90.0, 99.4]}, "PBEsol": {"a_b_c_A": [5.264, 5.085, 5.163], "angles_deg": [90.0, 90.0, 99.6]}, "LDA": {"a_b_c_A": [5.206, 5.036, 5.13], "angles_deg": [90.0, 90.0, 99.5]}, "gap_eV": {"r²SCAN+rVV10": 4.1, "r²SCAN": 4.07, "PBEsol": 3.56, "LDA": 3.57, "HSE06": 5.21}, "last_filled_and_first_empty_levels'_shifts_from_the_polar_phase_eV": {"HSE06": [0.02, -0.1]}}, "antipolar orthorhombic (Pbca)": {"search": "PET-MAD relaxed 51 starts, of which 51 kept this phase, and r²SCAN+rVV10 refined 2.", "r²SCAN+rVV10": {"a_b_c_A": [5.208, 4.979, 5.039], "volume_per_cation_site_A3": 32.66, "by_element": {"Ta": {"coordination": 6.7, "bond_A": 2.049, "bader_charge_e": 3.04}, "Hf": {"coordination": 6.8, "bond_A": 2.131, "bader_charge_e": 2.73}, "Mg": {"coordination": 6.6, "bond_A": 2.173, "bader_charge_e": 1.78}, "O": {"coordination": 3.4, "bond_A": 2.124, "bader_charge_e": -1.36}}}, "r²SCAN": {"a_b_c_A": [5.218, 4.994, 5.053]}, "PBEsol": {"a_b_c_A": [5.207, 4.979, 5.038]}, "LDA": {"a_b_c_A": [5.166, 4.937, 4.993]}, "gap_eV": {"r²SCAN+rVV10": 4.21, "r²SCAN": 4.21, "PBEsol": 3.72, "LDA": 3.72, "HSE06": 5.35}, "last_filled_and_first_empty_levels'_shifts_from_the_polar_phase_eV": {"HSE06": [-0.07, -0.05]}}, "tetragonal (P4₂/nmc)": {"search": "PET-MAD relaxed 83 starts, of which 82 kept this phase, and r²SCAN+rVV10 refined 11.", "r²SCAN+rVV10": {"a_b_c_A": [5.182, 5.045, 5.041], "volume_per_cation_site_A3": 32.95, "by_element": {"Ta": {"coordination": 5.2, "bond_A": 1.975, "bader_charge_e": 3.02}, "Hf": {"coordination": 6.5, "bond_A": 2.131, "bader_charge_e": 2.74}, "Mg": {"coordination": 5.5, "bond_A": 2.1, "bader_charge_e": 1.77}, "O": {"coordination": 3.2, "bond_A": 2.119, "bader_charge_e": -1.36}}, "rms_shift_from_the_pure_phase_A": 0.18, "share_of_Hf_and_Zr_with_eight_bonds_of_those_that_vacancies_allow": 0.79}, "PBEsol": {"a_b_c_A": [5.173, 5.048, 5.041]}, "LDA": {"a_b_c_A": [5.11, 5.003, 5.0]}, "gap_eV": {"r²SCAN+rVV10": 4.43, "PBEsol": 3.9, "LDA": 3.9, "HSE06": 5.59}, "last_filled_and_first_empty_levels'_shifts_from_the_polar_phase_eV": {"HSE06": [-0.18, 0.08]}}, "non-polar orthorhombic (Pbcn)": {"search": "PET-MAD relaxed 51 starts, of which 51 kept this phase, and r²SCAN+rVV10 refined 2.", "r²SCAN+rVV10": {"a_b_c_A": [5.707, 4.884, 5.192], "volume_per_cation_site_A3": 36.18, "by_element": {"Ta": {"coordination": 5.7, "bond_A": 1.986, "bader_charge_e": 3.06}, "Hf": {"coordination": 5.8, "bond_A": 2.078, "bader_charge_e": 2.74}, "Mg": {"coordination": 5.9, "bond_A": 2.1, "bader_charge_e": 1.77}, "O": {"coordination": 2.9, "bond_A": 2.072, "bader_charge_e": -1.36}}}, "r²SCAN": {"a_b_c_A": [5.732, 4.889, 5.21]}, "PBEsol": {"a_b_c_A": [5.71, 4.889, 5.189]}, "LDA": {"a_b_c_A": [5.638, 4.865, 5.137]}, "gap_eV": {"r²SCAN+rVV10": 4.68, "r²SCAN": 4.67, "PBEsol": 4.17, "LDA": 4.19, "HSE06": 5.81}, "last_filled_and_first_empty_levels'_shifts_from_the_polar_phase_eV": {"HSE06": [-0.29, 0.19]}}}, "r²SCAN+rVV10_structure_of_the_polar_phase": {"cell_A": [[10.447, 0.0, 0.0], [0.0, 10.007, 0.0], [0.0, 0.0, 10.069]], "fractional_positions": {"Ta": "0.0178 0.0088 0.0003; 0.5154 0.5115 0.4957", "Hf": "0.0163 0.0089 0.5005; 0.9861 0.2442 0.2493; 0.9820 0.2432 0.7510; 0.0200 0.5089 0.0040; 0.0195 0.5093 0.4962; 0.9875 0.7379 0.2479; 0.9854 0.7390 0.7476; 0.2349 0.0100 0.2512; 0.2345 0.0070 0.7519; 0.2688 0.2481 0.0072; 0.2640 0.2430 0.5027; 0.2319 0.5078 0.7480; 0.2648 0.7362 0.0038; 0.2660 0.7373 0.4932; 0.5152 0.0086 0.9993; 0.5151 0.0097 0.4992; 0.4824 0.2435 0.2479; 0.4827 0.2422 0.7498; 0.5146 0.5110 0.0006; 0.4816 0.7397 0.2485; 0.4813 0.7419 0.7493; 0.7335 0.0076 0.2497; 0.7327 0.0085 0.7494; 0.7657 0.2422 0.9987; 0.7656 0.2404 0.4991; 0.7355 0.5078 0.2487; 0.7336 0.5103 0.7494; 0.7650 0.7417 0.0017; 0.7685 0.7421 0.4994", "Mg": "0.2320 0.5017 0.2588", "O": "0.1329 0.1417 0.1229; 0.1166 0.1461 0.3758; 0.1332 0.1458 0.6283; 0.1092 0.1386 0.8790; 0.0660 0.4078 0.1772; 0.1830 0.4095 0.4420; 0.0620 0.4127 0.6830; 0.1828 0.4088 0.9264; 0.1262 0.6516 0.1214; 0.1192 0.6470 0.3747; 0.1330 0.6463 0.6239; 0.1176 0.6460 0.8732; 0.0623 0.9156 0.1759; 0.1836 0.9113 0.4304; 0.0651 0.9117 0.6833; 0.1805 0.9138 0.9385; 0.3844 0.1021 0.1266; 0.3674 0.1100 0.3762; 0.3829 0.1027 0.6271; 0.3643 0.1083 0.8769; 0.3196 0.3380 0.1815; 0.4392 0.3458 0.4388; 0.3146 0.3370 0.6846; 0.4364 0.3401 0.9311; 0.3877 0.6127 0.1196; 0.3763 0.5982 0.3767; 0.3861 0.6009 0.6200; 0.3658 0.6038 0.8716; 0.3135 0.8395 0.1842; 0.4322 0.8403 0.4298; 0.3134 0.8363 0.6801; 0.4302 0.8421 0.9274; 0.6338 0.1448 0.1246; 0.6172 0.1469 0.3754; 0.6316 0.1456 0.6248; 0.6173 0.1451 0.8742; 0.5678 0.4122 0.1814; 0.6800 0.4154 0.4362; 0.5617 0.4147 0.6743; 0.6841 0.4116 0.9287; 0.6355 0.6455 0.1260; 0.6152 0.6417 0.3767; 0.6302 0.6436 0.6210; 0.6158 0.6466 0.8743; 0.5661 0.9095 0.1793; 0.6827 0.9099 0.4300; 0.5660 0.9102 0.6802; 0.6841 0.9104 0.9305; 0.8885 0.1024 0.1208; 0.8665 0.1037 0.3742; 0.8815 0.1058 0.6250; 0.8688 0.1003 0.8776; 0.8135 0.3351 0.1825; 0.9302 0.3408 0.4296; 0.8122 0.3379 0.6831; 0.9320 0.3398 0.9308; 0.8809 0.6023 0.1248; 0.8675 0.6061 0.3736; 0.8825 0.6041 0.6240; 0.8667 0.6111 0.8746; 0.8166 0.8384 0.1822; 0.9349 0.8396 0.4326; 0.8157 0.8381 0.6823; 0.9378 0.8481 0.9359"}}, "notes_on_the_results": {"doubts": ["In r²SCAN, the tetragonal phase relaxed to a structure nearer to the polar phase. It ended 0.06 Å rms from the pure polar phase, with 0 atoms over 0.7 Å from its sites, and 4% of the way to the Pbcn phase."]}, "run_times": ["one phase's search with PET-MAD, and its r²SCAN+rVV10 relaxations in our DFT code, 20 runs (96 atoms): 152 to 2,412 s each on 8 vCPUs (AMD EPYC, AMD EPYC 9755, Intel Xeon).", "tighter r²SCAN+rVV10 relaxations of the phases in our DFT code, 15 runs (96 atoms): 59 to 152 s each on 8 vCPUs (AMD EPYC 9755).", "r²SCAN+rVV10 single points in our DFT code, with a search for lower electronic states and Bader charges (96 atoms): 2,608 s on 8 vCPUs (AMD EPYC 9755).", "the phases, bands and saddle relaxed again in r²SCAN, in our DFT code, with steps from PET-MAD (96 atoms): 3,131 s on 8 vCPUs (AMD EPYC 9755).", "tighter r²SCAN relaxations of the phases in our DFT code (96 atoms): 211 s on 8 vCPUs (AMD EPYC 9755).", "r²SCAN single points in our DFT code, with a search for lower electronic states (96 atoms): 968 s on 8 vCPUs (AMD EPYC 9755).", "the phases, bands and saddle relaxed again in PBEsol, in our DFT code, with steps from PET-MAD (96 atoms): 1,947 s on 8 vCPUs (AMD EPYC 9755).", "tighter PBEsol relaxations of the phases in our DFT code (96 atoms): 354 s on 8 vCPUs (AMD EPYC 9755).", "PBEsol single points in our DFT code, with a search for lower electronic states (96 atoms): 205 s on 8 vCPUs (AMD EPYC 9755).", "the phases, bands and saddle relaxed again in LDA, in our DFT code, with steps from PET-MAD (96 atoms): 2,244 s on 8 vCPUs (AMD EPYC 9755).", "tighter LDA relaxations of the phases in our DFT code (96 atoms): 266 s on 8 vCPUs (AMD EPYC 9755).", "LDA single points in our DFT code, with a search for lower electronic states (96 atoms): 270 s on 8 vCPUs (AMD EPYC 9755).", "HSE06 single points in our DFT code, with a search for lower electronic states, 2 runs (96 atoms): 80 to 85 s each on one H100.", "r²SCAN+rVV10 single points in our DFT code, with a search for lower electronic states, 2 runs (96 atoms): 331 to 393 s each on 8 vCPUs (AMD EPYC 9755)."]}